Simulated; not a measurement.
{"formula": "Hf2ZnP", "space_group": "P2_1/m", "property": "plasma frequency and Fermi velocity", "method": {"name": "r²SCAN", "program": "The DFT code and BoltzTraP2 26.3.1", "known_error": "In our tests on 28 metals, its plasma frequencies missed the measured ones by 13% in the median and were mostly too high, most of all in the magnets Fe and FeSn, at 1.7 and 2.6 times the measured."}, "notes": ["BoltzTraP2 interpolated the bands from 1121 irreducible k-points. The sums over the Fermi surface are at 300 K, without spin–orbit coupling. The plasma frequency is Drude's, unscreened. All electrons are taken to have one mean free path λ, which isn't calculated. Correlations that make electrons heavier are left out."], "structure": {"cell": {"a": 5.272, "b": 3.636, "c": 7.502, "beta": 110.19}, "sites": [["Hf", "2e", 0.2035, 0.25, 0.4184], ["Hf", "2e", 0.7318, 0.25, 0.9357], ["Zn", "2e", 0.6217, 0.25, 0.2909], ["P", "2e", 0.1338, 0.25, 0.792]], "relaxed_in": "r²SCAN", "starting_structure": "a calculated one from the Alexandria database"}, "values": {"plasma_frequency_eV": 3.68, "rms_fermi_velocity_1e5_m_per_s": 4.34, "resistivity_times_mean_free_path_1e-16_ohm_m2": 17.2, "lowest_plasma_frequency_eV": 2.33, "highest_plasma_frequency_eV": 4.93, "resistivity_times_mean_free_path_along_best_axis_1e-16_ohm_m2": 9.88, "resistivity_times_mean_free_path_along_worst_axis_1e-16_ohm_m2": 37.3}, "ground_state": {"method": "r²SCAN", "program": "dft", "energy_above_hull_meV_per_atom": 61, "magnetic_order": "none"}, "notes_on_the_results": {"notes": ["The plasma frequency is 4.93 eV along b, 3.30 at 2° from a and 2.33 at 2° from the normal to the ab plane, with a root mean square of 3.68. On their own k-mesh, these sums have 0.46 states per eV and atom at the Fermi level.", "The resistivity times λ is 9.88 × 10⁻¹⁶ Ω m² along b, 21.7 along a and 37.3 normal to the ab plane, with a harmonic mean of 17.2."]}, "run_times": {"this_property": ["r²SCAN single point with band energies, 5 runs (8 atoms, 324 k-points): from 10 s (bands at 162 k-points) to 33 s (bands at 320 k-points) on 16 vCPUs, summing to 96 s.", "BoltzTraP2, band interpolation and Boltzmann transport, 3 runs (8 atoms, 5 bands): from 3 s (162 irreducible k-points) to 7 s (1,121 irreducible k-points) on 4 vCPUs (AMD EPYC), summing to 13 s.", "Together these used 26 vCPU-minutes."]}}